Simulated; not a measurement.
{"formula": "Ta4AlC2P", "space_group": "P-6m2", "property": "plasma frequency and Fermi velocity", "method": {"name": "r²SCAN", "program": "The DFT code and BoltzTraP2 26.3.1", "known_error": "In our tests on 28 metals, its plasma frequencies missed the measured ones by 13% in the median and were mostly too high, most of all in the magnets Fe and FeSn, at 1.7 and 2.6 times the measured."}, "notes": ["BoltzTraP2 interpolated the bands from 192 irreducible k-points. The sums over the Fermi surface are at 300 K, without spin–orbit coupling. The plasma frequency is Drude's, unscreened. All electrons are taken to have one mean free path λ, which isn't calculated. Correlations that make electrons heavier are left out."], "structure": {"cell": {"a": 3.193, "c": 12.629}, "sites": [["Ta", "2g", 0, 0, 0.3617], ["Ta", "2h", "1/3", "2/3", 0.1729], ["Al", "1a", 0, 0, 0], ["C", "2i", "2/3", "1/3", 0.2647], ["P", "1d", "1/3", "2/3", 0.5]], "relaxed_in": "r²SCAN", "starting_structure": "a calculated one from the Open Quantum Materials Database"}, "values": {"plasma_frequency_eV": 4.8, "rms_fermi_velocity_1e5_m_per_s": 5.92, "resistivity_times_mean_free_path_1e-16_ohm_m2": 13.6, "lowest_plasma_frequency_eV": 3.17, "highest_plasma_frequency_eV": 5.44, "resistivity_times_mean_free_path_along_best_axis_1e-16_ohm_m2": 10.9, "resistivity_times_mean_free_path_along_worst_axis_1e-16_ohm_m2": 27.1}, "ground_state": {"method": "r²SCAN", "program": "dft", "energy_above_hull_meV_per_atom": 58, "magnetic_order": "none"}, "notes_on_the_results": {"notes": ["The plasma frequency is 5.44 eV in the ab plane and 3.17 along c, with a root mean square of 4.80. On their own k-mesh, these sums have 0.35 states per eV and atom at the Fermi level.", "The resistivity times λ is 10.9 × 10⁻¹⁶ Ω m² in the ab plane and 27.1 along c, with a harmonic mean of 13.6."]}, "run_times": {"this_property": ["r²SCAN single point with band energies, 2 runs (8 atoms, 576 k-points): 18 s (bands at 81 k-points) and 18 s (bands at 192 k-points) on 4 vCPUs (AMD EPYC).", "r²SCAN single point with band energies (8 atoms, 576 k-points, bands at 320 k-points): 14 s on 16 vCPUs (AMD EPYC).", "BoltzTraP2, band interpolation and Boltzmann transport, 2 runs (8 atoms, 4 bands): 8 s (81 irreducible k-points) and 9 s (192 irreducible k-points) on 4 vCPUs (AMD EPYC).", "Together these used 7.3 vCPU-minutes."]}}